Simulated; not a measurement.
{"formula": "Cs2CaYbSb2", "space_group": "P-4m2", "property": "a calculation that gave no result", "of": {"calculation": "an absorption spectrum with spin–orbit coupling", "settings": {"gap": "HSE06", "wavelength": 589, "thickness": 500}}, "method": {"name": "an absorption spectrum with spin–orbit coupling, for the crystal as relaxed in r²SCAN+rVV10", "program": "dft"}, "notes": ["The remaining notes are on the crystal's structure and ground state.", "r²SCAN binds trivalent Yb too weakly, by about 0.6 eV for each Yb atom beyond its usual error, and divalent YbCl₂ by 0.4, in our tests against measurement. It also puts Yb's filled 4f levels too high, which narrows the gap of a compound of divalent Yb or closes it.", "The ground state's two gaps alone don't show whether spin–orbit coupling has inverted the bands.", "With spin–orbit coupling a gap in r²SCAN+rVV10 is usually too narrow, unless the bands are inverted, so it needn't be nearer the real one than the gap without."], "caution": "The crystal's structure or ground state is in some doubt; see the notes after the results.", "structure": {"cell": {"a": 5.371, "c": 8.762}, "sites": [["Cs", "2g", 0, 0.5, 0.3665], ["Ca", "1a", 0, 0, 0], ["Yb", "1b", 0.5, 0.5, 0], ["Sb", "2g", 0, 0.5, 0.813]], "relaxed_in": "r²SCAN+rVV10", "starting_structure": "a calculated one from the Open Quantum Materials Database"}, "ground_state": {"method": "r²SCAN+rVV10", "program": "dft", "energy_above_hull_meV_per_atom": 1, "magnetic_order": "none"}, "notes_on_the_results": {"notes": ["With spin–orbit coupling r²SCAN's bands have no gap, against 0.26 eV without it, and a metal's spectrum with the coupling hasn't been set up here.", "The remaining notes are on the crystal's structure and ground state.", "In r²SCAN+rVV10, a gap as narrow as this crystal's is often half the real one, or less."]}, "run_times": {"this_calculation": ["r²SCAN single point, 2 runs (6 atoms): 8 s (36 k-points) and 14 s (150 k-points) on 4 vCPUs (Intel Xeon).", "r²SCAN single point with band energies, 2 runs (6 atoms, 96 k-points): 17 s (bands at 29 k-points) and 23 s (bands at 71 k-points) on 4 vCPUs (Intel Xeon).", "r²SCAN+SOC single point with band energies (6 atoms, 75 k-points, with a search for the band edges over many further k-points): 18 s on 16 vCPUs (Intel Xeon).", "Together these used 8.9 vCPU-minutes."]}}